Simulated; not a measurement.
{"formula": "LaNi3Ga2", "space_group": "P6/mmm", "property": "electric field gradients and quadrupole couplings", "method": {"name": "r²SCAN", "program": "our DFT code", "known_error": "In our tests on 74 crystals, 83 quadrupole couplings of various elements lay typically 10% from the measured ones, and within 25% four times in five, though small ones can be far off."}, "notes": ["The gradients are for atoms at rest. Vzz is the tensor's principal value of largest size. A coupling is the size of eQVzz/h, for the isotope's tabulated quadrupole moment Q (Stone, IAEA, INDC(NDS)-0833, 2021). A site's number counts its element's sites in the structure's order."], "caution": "Some of these results are doubtful; see the notes after them.", "structure": {"cell": {"a": 9.071, "c": 3.922}, "sites": [["La", "1a", 0, 0, 0], ["La", "2d", "1/3", "2/3", 0.5], ["Ni", "3f", 0.5, 0, 0], ["Ni", "6l", 0.1779, 0.3558, 0], ["Ga", "6k", 0.3166, 0, 0.5]], "relaxed_in": "r²SCAN", "starting_structure": "a guess, made by putting other elements into another crystal's structure, and relaxing or resizing it with learned potentials"}, "values": {"sites": {"La1": {"Vzz_1e21_V_per_m2": 7.64, "asymmetry": 0.0, "isotope": "139La", "quadrupole_coupling_size_MHz": 38.0, "highest_NQR_line_MHz": 8.15}, "La2": {"Vzz_1e21_V_per_m2": 2.92, "asymmetry": 0.0, "isotope": "139La", "quadrupole_coupling_size_MHz": 14.5, "highest_NQR_line_MHz": 3.11}, "Ni1": {"Vzz_1e21_V_per_m2": 0.71, "asymmetry": 0.13, "isotope": "61Ni", "quadrupole_coupling_size_MHz": 2.8, "highest_NQR_line_MHz": 1.4}, "Ni2": {"Vzz_1e21_V_per_m2": 4.43, "asymmetry": 0.52, "isotope": "61Ni", "quadrupole_coupling_size_MHz": 17.4, "highest_NQR_line_MHz": 9.06}, "Ga": {"Vzz_1e21_V_per_m2": -8.28, "asymmetry": 0.45, "Vzz_axis": "along c", "isotope": "69Ga", "quadrupole_coupling_size_MHz": 34.2, "highest_NQR_line_MHz": 17.7}}}, "ground_state": {"method": "r²SCAN", "program": "our DFT code", "energy_above_hull_meV_per_atom": 7, "magnetic_order": "none"}, "notes_on_the_results": {"notes": ["By Löwdin's projections, Ga's p orbital along the axis of Vzz holds 0.97 electrons, and the two across it 0.77 each on average. These counts move charge from anions to cations, so they compare only between sites with like neighbours, and to about 0.03 electron. In our tests such counts followed large changes of a gradient, but not always those of about 10%.", "The gradient at Ni1 and Ni2 is less sure than the known error says. In our repeats of gradients over 0.3 × 10²¹ V/m² that passed our other checks, our DFT code's and VASP's sizes differed by over a quarter at 17 of 48 sites of Ni and 12 of 44 of Ir, against 4% of all others.", "At La1, La2, Ni1 and Ni2, a coarser mesh of k-points may change the gradient by up to a quarter, or by 0.04 × 10²¹ V/m² where it is small."]}, "run_times": {"this_property": ["Our DFT code, r²SCAN single point with electric field gradients, 2 runs (18 atoms): 17 s (468 k-points) and 28 s (784 k-points) on 16 vCPUs (AMD EPYC).", "Our DFT code, r²SCAN single point (18 atoms, 468 k-points): 19 s on 16 vCPUs (AMD EPYC).", "Together these used 17 vCPU-minutes."]}}